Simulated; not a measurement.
{"series": "The residual resistivity of ZrN (rock salt) with W on sites of Zr", "what_changes": "their number", "about": "These values are gathered from the members' own records, and the series may have further members that aren't given here. A pair of members is compared in the methods that have both. The methods disagree on it if two put it in opposite orders, each by more than any stated margin, and it's otherwise too close to tell if one is within that margin. Signs are counted likewise. A percentage is null where the mean size is within the margin. Agreement between methods doesn't show that they're right.", "quantities": [{"quantity": "the residual resistivity, in µΩ·cm", "methods_and_checks": ["The Kubo–Greenwood formula on plane-wave DFT in VASP, with our own extrapolation from an added scattering rate η to none, in three random supercells of about 200 sites, with their atoms at rest after relaxations by a learned potential and then PBEsol. The cells' scatter leaves a value unsure by several per cent or more, in all the methods alike, so close members' order is unsure. We didn't calculate whether a crystal would hold so much disorder. We compared about 680 of our results with about 3 defects for each 100 sites, in PBEsol, with the dilute limit by another method and program, which they needn't match exactly. In hosts with ample carriers, about 530 defects with no spin gave a median of 0.99 times that limit, with four fifths between 0.78 and 1.22 times, and all between 0.3 and 2.5. Another 70 weak scatterers, whose limit is under 5 µΩ·cm, gave 0.8 to 2.3 times, and 34 that were run with spin 0.2 to 1.9. In semimetals and other hosts with few carriers, 46 gave 0.1 to 3.3 times. That leaves out the cases that we call unresolved and ten whose guests lay in another place, and no larger amount was compared. The functionals share these errors, so their spread is no bound on them. This method narrowly passed its lab check on crystals. r²SCAN (or PBEsol, for three with moments) was off by a factor of 1.32 on average, where our limit for passing is 1.35, against the measured residual resistivities of 21 crystals with 2 to 26% of vacancies or solutes. It gave 0.6 to 1.3 times the measured value, but 3.5 times for one nitride whose perfect crystal is unstable. It put in the right order all ten pairs that differ only in amount, and whose measured values differ by over 20%. None had interstitials or exchanged atoms, and none was of NiAl, TiN, Ru, Mo, Rh or Ir."], "members": [{"member": "2.9 for each 100 of all its sites, which is 6% of its Zr sites", "r²SCAN": 20.3, "PBEsol": 18.4, "LDA": 18.4}, {"member": "12.0 for each 100 of all its sites, which is 24% of its Zr sites", "r²SCAN": 118.0, "PBEsol": 98.8, "LDA": 97.9}], "agreement": {"margin": 2.0, "all methods": {"on_each_member's_sign": {"agree": 2, "disagree": 0}, "on_each_pair's_order": {"agree": 1, "disagree": 0}}, "PBEsol against r²SCAN": {"on_each_member's_sign": {"agree": 2, "disagree": 0}, "on_each_pair's_order": {"agree": 1, "disagree": 0}, "mean_difference": -10.6, "mean_absolute_difference_as_percent_of_the_mean_size": 15.3, "mean_absolute_difference_in_changes_between_members_as_percent_of_their_mean_size": 17.7}, "LDA against r²SCAN": {"on_each_member's_sign": {"agree": 2, "disagree": 0}, "on_each_pair's_order": {"agree": 1, "disagree": 0}, "mean_difference": -11.0, "mean_absolute_difference_as_percent_of_the_mean_size": 15.9, "mean_absolute_difference_in_changes_between_members_as_percent_of_their_mean_size": 18.6}}}]}